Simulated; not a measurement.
{"formula": "Ca2Co", "space_group": "I4/mmm", "property": "electric field gradients and quadrupole couplings", "method": {"name": "r²SCAN", "program": "dft", "known_error": "In our tests on 74 crystals, none a known magnet or with a U, 83 quadrupole couplings lay typically 10% from the measured ones, but small ones can be far off, and in four salts with nearly degenerate d orbitals Fe's Mössbauer splittings were mostly 1.6 to 3 times too large."}, "notes": ["The gradients are for atoms at rest. Vzz is the tensor's principal value of largest size. A coupling is the size of eQVzz/h, for the isotope's tabulated quadrupole moment Q (Stone, IAEA, INDC(NDS)-0833, 2021).", "The gradients are those of the magnetic state, whose order, uneven filling of the orbitals or slight distortion can give a site a gradient or an asymmetry that the structure's symmetry forbids. Where it makes a site's atoms differ, the largest is given. An NQR line leaves out the hyperfine field of that order, which would split it.", "The remaining notes are on the crystal's structure and ground state.", "r²SCAN puts the magnetic metals Cr, Fe and Co too low in energy beside many of their compounds, so one that has been made can seem unstable, most of all where that element is among its competing phases.", "r²SCAN can give a metal moments that are too large, or that the real one lacks, and can choose the wrong order."], "caution": "Some of these results are doubtful; see the notes after them.", "structure": {"cell": {"a": 3.624, "c": 12.796}, "sites": [["Ca", "4e", 0, 0, 0.372], ["Co", "2a", 0, 0, 0]], "relaxed_in": "r²SCAN", "starting_structure": "a guess, made by putting other elements into a structure that a learned potential had relaxed, and scaling its cell"}, "values": {"sites": {"Ca": {"Vzz_1e21_V_per_m2": 0.43, "asymmetry": 0.0, "isotope": "43Ca", "quadrupole_coupling_size_MHz": 0.419, "highest_NQR_line_MHz": 0.09}, "Co": {"Vzz_1e21_V_per_m2": 5.22, "asymmetry": 0.0, "Vzz_axis": "along c", "isotope": "59Co", "quadrupole_coupling_size_MHz": 53.0, "highest_NQR_line_MHz": 11.4}}}, "ground_state": {"method": "r²SCAN", "program": "dft", "energy_above_hull_meV_per_atom": 260, "magnetic_order": "antiferromagnetic"}, "notes_on_the_results": {"notes": ["By Löwdin's projections, Co's d orbitals hold 7.86 electrons, and dxy + dx²−y² − (dxz + dyz)/2 − dz² is +0.10, with z along the axis of Vzz. These counts move charge from anions to cations, so they compare only between sites with like neighbours, and to about 0.03 electron. A positive imbalance makes Vzz more positive, but uneven p orbitals, which aren't counted, often outweigh it.", "At Ca, a coarser mesh of k-points may change the gradient by up to a quarter, or by 0.04 × 10²¹ V/m² where it is small.", "The remaining notes are on the crystal's structure and ground state.", "Another structure of this formula, one from OQMD in space group C2/m, lies 155 meV per atom below the crystal."]}, "run_times": {"this_property": ["r²SCAN single point with electric field gradients, 2 runs (6 atoms, spin-polarised): 23 s (1,176 k-points) and 62 s (2,312 k-points) on 16 vCPUs (Intel Xeon).", "r²SCAN single point (6 atoms, 512 k-points, spin-polarised): 31 s on 4 vCPUs (AMD EPYC).", "Together these used 25 vCPU-minutes."]}}